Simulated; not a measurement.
{"formula": "Ta2Pd3Se8", "space_group": "Pbam", "property": "point defect", "of": {"defect": "Pd vacancy", "site": ["Pd", "2a", 0, 0, 0]}, "method": {"name": "HSE06 supercell at one k-point, with the atoms held where r²SCAN left them after a search in PBEsol, and corrected for its size", "program": "VASP 6.6.1, with our DFT code for the band gap and the permittivities, and pydefect 0.10.1 for the correction"}, "notes": ["Each charge's spin was chosen at a k-point that splits degenerate levels, and in PBEsol unless another came close there, so a higher one may be the true one."], "caution": "Some of these results are doubtful; see the notes after them.", "values": {"host_band_gap_eV": 1.24, "stable_charges": [2, 1, 0, -1, -2], "transition_levels": [{"charges": "+2/+1", "above_valence_band_eV": 0.44, "below_conduction_band_eV": 0.8}, {"charges": "+1/0", "above_valence_band_eV": 0.57, "below_conduction_band_eV": 0.67}, {"charges": "0/-1", "above_valence_band_eV": 0.8, "below_conduction_band_eV": 0.43}, {"charges": "-1/-2", "above_valence_band_eV": 1.01, "below_conduction_band_eV": 0.22}]}, "structure": {"cell": {"a": 11.053, "b": 15.456, "c": 3.583}, "sites": [["Pd", "2a", 0, 0, 0], ["Pd", "4g", 0.1406, 0.2782, 0], ["Ta", "4h", 0.2007, 0.8769, 0.5], ["Se", "4g", 0.0322, 0.8434, 0], ["Se", "4g", 0.2223, 0.9996, 0], ["Se", "4h", 0.0679, 0.3759, 0.5], ["Se", "4h", 0.2334, 0.7134, 0.5]], "relaxed_in": "r²SCAN", "starting_structure": "a calculated one from the Materials Project"}, "ground_state": {"method": "r²SCAN", "program": "our DFT code", "energy_above_hull_meV_per_atom": 0, "magnetic_order": "none"}, "notes_on_the_results": {"notes": ["Charges from +2 to −2 were calculated, in a supercell of 78 atoms whose images lie 10.7 Å apart. There, at one mean-value k-point, away from Γ, VASP relaxed 29 defect structures with PBEsol, and then, with r²SCAN, the best at each charge that the defect held. A relaxation stops, often at its first step in the second functional, once it is predicted to gain under 4 meV more in the first or 8 meV in the second, and that gain is counted. One that runs out of steps may have up to 50 meV left. The size correction (after Kumagai and Oba) uses a static permittivity of 11.5 to 17.7 by axis. Of two sites it is on the one that is lowest at a charge of −2, by 0.50 eV in PBEsol. Its other charges were started only there, and on another site its levels may differ.", "VASP then ran HSE06 on five of the defect's structures and on the perfect cell, with the atoms held. Those are the states that were stable in r²SCAN or might become so, and the hybrid hasn't tested any other charge. The valence-band top is the perfect cell's highest level, moved by r²SCAN's step from its k-point to the true top, and the gap of 1.2 eV is HSE06's by our DFT code. These values leave out spin–orbit coupling, which narrows the ground state's gap by 0.02 eV.", "As the Fermi level rises through the gap, the defect's charge goes from +2 to +1, then 0, then −1, then −2. (+2/+1) lies 0.44 eV above the valence-band top and 0.80 eV below the conduction-band bottom. (+1/0) lies 0.57 eV above the valence-band top and 0.67 eV below the conduction-band bottom. (0/−1) lies 0.80 eV above the valence-band top and 0.43 eV below the conduction-band bottom. (−1/−2) lies 1.01 eV above the valence-band top and 0.22 eV below the conduction-band bottom.", "Counting from the valence-band top, the study from r²SCAN's energies, in the same gap, has (+2/+1) at 0.35 eV; (+1/0) at 0.56 eV; (0/−1) at 0.70 eV.", "At a charge of −2, its 4 nearest Se (at first 2.45 Å away) move by under 0.05 Å on average. At a charge of −1, with one unpaired electron and 67% of the atoms' spin on four Se, its 4 nearest Se (at first 2.45 Å away) move about 0.1 Å inwards. At a charge of 0, with two unpaired electrons and 66% of the atoms' spin on four Se, its 4 nearest Se (at first 2.45 Å away) move about 0.15 Å inwards. At a charge of +1, with one unpaired electron and 63% of the atoms' spin on two Se, its 4 nearest Se (at first 2.45 Å away) move by 0.1 to 0.5 Å inwards. At a charge of +2, its 4 nearest Se (at first 2.45 Å away) move by up to 0.6 Å inwards.", "At a charge of 0 or above, the vacancy's holes can bond the anions around it in many ways. So further starting structures brought those anions together, or moved one towards the empty site. The most promising new structures, if any, were also relaxed in r²SCAN, and count where it finds them clearly lower. A still lower one isn't ruled out. That near the conduction-band bottom, and at so high a charge, (−1/−2) may not lie in the gap at all, given the error of the correction for the cell's size.", "In r²SCAN another spin lay about as low at a charge of 0. The hybrid wasn't run with that spin, so such a charge may be more stable than it seems here.", "The charges +1, 0 and −1 are stable by 0.12 eV at most, which is within this method's error, so they may not all be stable.", "The remaining notes are on the crystal's structure and ground state.", "At its size, the gap in r²SCAN is typically 20 to 40% too narrow, by our tests, and can be under half the real one."], "on_the_method": {"known_error": "This sort of defect wasn't checked systematically, but donors' levels deeper than 0.1 eV were 0.3 eV from measured ones on average, and anion vacancies' 0.5 eV."}}, "run_times": {"this_property": ["Our DFT code, r²SCAN single point (26 atoms, 20 k-points): 28 s on 4 vCPUs (AMD EPYC).", "Our DFT code, HSE06 single point with band energies (26 atoms, 24 k-points, bands at 5 k-points): 6.0 min on 32 vCPUs (AMD EPYC).", "Our DFT code, HSE06 single point (26 atoms, 24 k-points): 4.1 min on 32 vCPUs (AMD EPYC).", "Our DFT code, r²SCAN single point with band energies (26 atoms, 32 k-points, bands at 4 k-points): 44 s on 4 vCPUs (AMD EPYC).", "Our DFT code, r²SCAN DFPT Γ-point phonons, permittivity and Born charges with their ground state (26 atoms, 40 k-points, 144-point k-mesh for the density and further k-points of its own for the field's response): 18 s on one H100 GPU.", "pydefect, finite-size charge corrections, 29 runs: 2 to 4 s each on 4 vCPUs, summing to 76 s.", "Its runs, timed or not, include those on the perfect crystal, and the semilocal search for the defect's structures."]}}